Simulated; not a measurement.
{"formula": "C5H5CuN3O5", "space_group": "Pnma", "property": "relaxed structure and formation energy", "method": {"name": "r²SCAN+rVV10", "program": "dft", "known_error": "On molecular and organic crystals with hydrogen in our tests, none with a Hubbard U, it put 14 formation energies 0.1 eV per atom below their measured enthalpies, and made volumes 5% too small, on average. Its competing phases and elements may have used any of our builds. Put on one zero, their energies agreed within 0.13 meV per atom in nine of ten, but about one magnetic run in fifty ended in another state."}, "notes": ["The hull is built from a list of measured and predicted phases of these elements, in the same method. Most of those were relaxed by a learned potential and then loosely by DFT, which in a few left the potential's cell as it was.", "In our tests the cohesive energies of 22 transition metals missed by 0.4 eV per atom on average, and a compound carries its elements' errors in proportion.", "The formation energy leaves out zero-point energy, which matters with so much hydrogen.", "An organic compound can lie far above the hull and still keep, since its bonds change only over high barriers.", "The groups are judged by their atoms' distances, and leave out bonds to metals.", "A label such as C1 counts that element's sites, in the structure's order.", "The formation energy is relative to fcc Cu, graphite, O₂ molecules, N₂ molecules and H₂ molecules.", "Our list of phases has no other structure of this formula, so none was compared.", "r²SCAN binds monovalent Cu in oxides too weakly against divalent Cu and the metal, by about 0.1 eV for each Cu atom in our test against measurement. So it makes Cu₂O unstable against CuO and Cu, though the real one is stable.", "Its gap is called direct or indirect in the zone of the magnetic cell, which is twice as large as the crystal's primitive cell and folds its bands.", "Without a U, the gap in r²SCAN+rVV10 of a compound with moments on an open d shell can be several times too narrow.", "r²SCAN+rVV10 can choose the wrong magnetic order, or give one to a crystal that really has none."], "structure": {"cell": {"a": 7.657, "b": 6.66, "c": 14.728}, "sites": [["Cu", "4c", 0.1162, 0.25, 0.1796], ["C", "4c", 0.2837, 0.25, 0.3598], ["C", "8d", 0.0685, 0.6462, 0.2608], ["C", "8d", 0.1294, 0.6459, 0.1075], ["O", "4c", 0.0192, 0.25, 0.5317], ["O", "4c", 0.2361, 0.25, 0.9574], ["O", "4c", 0.2959, 0.25, 0.2741], ["O", "4c", 0.3607, 0.25, 0.0905], ["O", "4c", 0.418, 0.25, 0.4088], ["N", "4c", 0.3717, 0.25, 0.0041], ["N", "8d", 0.1017, 0.5449, 0.1841], ["H", "4c", 0.1553, 0.25, 0.3933], ["H", "8d", 0.0421, 0.5627, 0.3224], ["H", "8d", 0.1515, 0.5612, 0.046]], "relaxed_in": "r²SCAN+rVV10", "before_relaxation": {"source": "a measured one from the Crystallography Open Database", "space_group": "Pnma", "cell": {"a": 7.7, "b": 6.777, "c": 14.851}, "sites": [["Cu", "4c", 0.1171, 0.25, 0.1796], ["C", "4c", 0.285, 0.25, 0.36], ["C", "8d", 0.0718, 0.6477, 0.2602], ["C", "8d", 0.1294, 0.6473, 0.1083], ["O", "4c", 0.0135, 0.25, 0.53], ["O", "4c", 0.2357, 0.25, 0.9612], ["O", "4c", 0.293, 0.25, 0.2749], ["O", "4c", 0.3593, 0.25, 0.0921], ["O", "4c", 0.4203, 0.25, 0.407], ["N", "4c", 0.3697, 0.25, 0.0062], ["N", "8d", 0.1035, 0.5458, 0.1844], ["H", "4c", 0.1748, 0.25, 0.3887], ["H", "8d", 0.0491, 0.5786, 0.3146], ["H", "8d", 0.148, 0.5782, 0.0535]]}}, "values": {"formation_energy_eV_per_atom": -0.313, "energy_above_hull_meV_per_atom": 424, "cohesive_energy_eV_per_atom": 4.68, "band_gap_eV": 1.65, "gap_is_direct": true, "least_direct_gap_eV": 1.65, "density_g_per_cm3": 2.22, "volume_Å3_per_atom": 9.88, "magnetic_order": "antiferromagnetic", "kind_of_order_is_decided_in_this_method": true, "net_moment_μB_per_formula_unit": 0.0, "covalent_groups_of_non_metals_per_formula_unit": {"CHO2": 1, "C4H4N2": 1, "NO3": 1}, "dimensions_of_bonding": 2, "is_polar": false, "nearest_neighbours_Å": {"C–H": 1.08, "O–N": 1.25, "C–O": 1.26, "C–N": 1.33, "Cu–O": 1.96}, "neighbours": {"Cu": "4 O (2 at 1.96 to 2.00 and 2 at 2.29 to 2.55 Å) and 2 N at 1.97 Å", "C1": "1 H at 1.10 Å and 2 O at 1.26 and 1.27 Å (O–C–O 121°)", "C2 and C3": "1 H at 1.08 Å, 1 N at 1.33 to 1.34 Å and 1 C at 1.38 to 1.39 Å (N–C–C 120°)", "O1 and O2": "1 N at 1.25 Å", "O3": "1 C at 1.27 Å and 2 Cu at 1.96 and 2.55 Å", "O4": "1 N at 1.27 Å and 1 Cu at 2.29 Å (N–O–Cu 129°)", "O5": "1 C at 1.26 Å and 1 Cu at 2.00 Å (C–O–Cu 104°)", "N1": "3 O (2 at 1.25 and 1 at 1.27 Å)", "N2": "2 C at 1.33 and 1.34 Å (119° apart) and 1 Cu at 1.97 Å", "H1, H2 and H3": "1 C at 1.08 to 1.10 Å"}, "shortest_distances_of_other_pairs_Å": {"Cu–C": 2.61}, "lowest_mixture_of_other_formulas": [{"formula": "C3H3O3N3", "space_group": "C2/c", "share_of_atoms": 0.526, "formation_energy_eV_per_atom": -0.711, "structure_is_from": "the Materials Project"}, {"formula": "NH4HCO3", "space_group": "Pccn", "share_of_atoms": 0.263, "formation_energy_eV_per_atom": -0.965, "structure_is_from": "the Materials Project"}, {"formula": "CO2", "space_group": "Pa-3", "share_of_atoms": 0.079, "formation_energy_eV_per_atom": -1.384, "structure_is_from": "the Materials Project"}, {"formula": "C", "share_of_atoms": 0.079}, {"formula": "Cu", "share_of_atoms": 0.053}], "energy_above_that_mixture_meV_per_atom": 424}, "measured": ["Measured at 173 K: a = 7.700 Å, b = 6.777 Å and c = 14.851 Å (Inorganic Chemistry, 2007; COD 4307089). The relaxed volume is 3.1% smaller. In the measured cell, the relaxed fractional coordinates put every atom but H within 0.06 Å of its measured place, and every H within 0.17 Å. A measured place of H is often rough, above all where it was found with X-rays, which hardly see H and put it too near the atom that it is bonded to.", "Measured: volume 10.20 Å³/atom (173 K, diffraction)."], "notes_on_the_results": {"notes": ["DFT reaches this structure both by itself and after a learned potential has taken the relaxation's first steps. No distortion of lower symmetry was looked for, except any that an order of spins or orbitals brings, so the crystal may be unstable against one.", "Through its 4 O, Cu shares corners with 2 Cu (Cu–O–Cu 150°) and 1 N. Through its 3 O, N1 shares a corner with 1 Cu. That count leaves out C.", "The strongest bonds, judged by their lengths, form layers, and the shortest contact between those is O–H at 2.44 Å. Between atoms other than H it is C–O at 3.00 Å."]}, "run_times": {"relaxation_and_ground_state": ["The learned potential PET-MAD, first guess at the structure, which DFT may not use (76 atoms): 19 s on 4 vCPUs (Intel Xeon).", "r²SCAN+rVV10 single point, 13 runs: from 8 s (76 atoms, 8 k-points, light settings) to 27 s (152 atoms, 4 k-points, spin-polarised, light settings) on 16 vCPUs (AMD EPYC), summing to 3.9 min.", "r²SCAN+rVV10 relaxation, 5 runs (spin-polarised): from 37 s (76 atoms, 8 k-points, 8 steps) to 2.9 min (152 atoms, 32 k-points, 3 steps) on 16 vCPUs (AMD EPYC), summing to 6.3 min.", "r²SCAN+rVV10 single point with band energies, 3 runs (152 atoms, 32 k-points, spin-polarised): from 2.0 min (bands at 14 k-points) to 4.4 min (bands at 69 k-points) on 16 vCPUs (AMD EPYC), summing to 11 min.", "Together these used 5.6 vCPU-hours."]}}